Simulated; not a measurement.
{"formula": "Ni2AuSi4", "space_group": "R-3m", "property": "electric field gradients and quadrupole couplings", "method": {"name": "r²SCAN", "program": "our DFT code", "known_error": "These runs use's own PAW data, which differ from the ground state's."}, "notes": ["The gradients are for atoms at rest. Vzz is the tensor's principal value of largest size. A coupling is the size of eQVzz/h, for the isotope's tabulated quadrupole moment Q (Stone, IAEA, INDC(NDS)-0833, 2021). A site's number counts its element's sites in the structure's order.", "Spin–orbit coupling is left out, which can move the gradients at and beside Au. In our tests it moved some heavy elements' by next to nothing, and Bi's in Bi₂Se₃ by over half."], "caution": "Some of these results are doubtful; see the notes after them.", "values": {"sites": {"Ni": {"Vzz_1e21_V_per_m2": 1.77, "asymmetry": 0.0, "isotope": "61Ni", "quadrupole_coupling_size_MHz": 6.92, "highest_NQR_line_MHz": 3.46}, "Au": {"Vzz_1e21_V_per_m2": -29.0, "asymmetry": 0.0, "Vzz_axis": "along c (towards a neighbouring Ni)", "isotope": "197Au", "quadrupole_coupling_size_MHz": 384, "highest_NQR_line_MHz": 192}, "Si1": {"Vzz_1e21_V_per_m2": 0.44, "asymmetry": 0.0}, "Si2": {"Vzz_1e21_V_per_m2": 3.09, "asymmetry": 0.0}}}, "structure": {"cell": {"a": 3.737, "c": 24.297}, "sites": [["Ni", "6c", 0, 0, 0.1043], ["Au", "3a", 0, 0, 0], ["Si", "6c", 0, 0, 0.1983], ["Si", "6c", 0, 0, 0.4004]], "relaxed_in": "r²SCAN", "starting_structure": "a calculated one from the Alexandria database"}, "ground_state": {"method": "r²SCAN", "program": "our DFT code", "energy_above_hull_meV_per_atom": 2, "magnetic_order": "none"}, "notes_on_the_results": {"notes": ["By Löwdin's projections in our DFT code, Au's d orbitals hold 9.55 electrons, and dxy + dx²−y² − (dxz + dyz)/2 − dz² is +0.05, with z along the axis of Vzz. These counts move charge from anions to cations, so they compare only between sites with like neighbours, and to about 0.03 electron. A positive imbalance makes Vzz more positive, but uneven p orbitals, which aren't counted, often outweigh it.", "The gradient at Au is less sure than the known error says. Those of linear gold(I) were 11 to 38% too small, and those of square-planar gold(III) up to 1.9 mm/s off, most of all where the measured one is near zero.", "The gradient at Ni is less sure than the known error says. In our repeats of gradients over 0.3 × 10²¹ V/m² that passed our other checks, our DFT code's and VASP's sizes differed by over a quarter at 17 of 48 sites of Ni, against 4% of the sites of most other elements.", "At Ni, Si1 and Si2, a coarser mesh of k-points may change the gradient by up to a quarter, or by 0.04 × 10²¹ V/m² where it is small."]}, "run_times": {"this_property": ["Our DFT code, r²SCAN single point with electric field gradients (7 atoms, 4,624 k-points): 2.1 min on 4 vCPUs (Intel Xeon).", "Our DFT code, r²SCAN single point with electric field gradients on a coarser k-mesh as a check (7 atoms, 2,646 k-points): 59 s on 4 vCPUs (Intel Xeon).", "Our DFT code, r²SCAN single point (7 atoms, 968 k-points): 19 s on 4 vCPUs (AMD EPYC).", "Together these used 13 vCPU-minutes."]}}